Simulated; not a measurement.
{"formula": "TlInICl", "space_group": "R3m", "property": "spin–orbit splittings at the band edges", "method": {"name": "r²SCAN with spin–orbit coupling", "program": "dft", "known_error": "In our tests on 11 semiconductors with no atom heavier than tellurium, r²SCAN's split-off energies were typically 5% under the measured ones (in Carrier and Wei, arXiv:cond-mat/0403409), while its gaps are usually too narrow, and its spin splittings have had only one test against measurement (Sakano et al., arXiv:1205.3005)."}, "notes": ["The bands, and so the gap, were made self-consistent with spin–orbit coupling, with no atom moved.", "Coordinates of k are in the reciprocal axes of the conventional cell.", "The remaining notes are on the crystal's structure and ground state.", "Without spin–orbit coupling, the gap in r²SCAN+rVV10 of a halide of Tl or Pb is typically about 10% too narrow.", "With spin–orbit coupling a gap in r²SCAN+rVV10 is usually too narrow, so it needn't be nearer the real one than the gap without."], "values": {"r²SCAN_gap_without_the_coupling_eV": 1.73, "r²SCAN_gap_with_the_coupling_eV": 1.54, "valence_top_at": "Γ", "conduction_bottom_at": "near k = (0.48, 0.01, 0.1)", "valence_spin_splitting_meV": 0, "valence_spin_splitting_coefficient_α_eV_Å": 0.09, "conduction_spin_splitting_meV": 170, "conduction_spin_splitting_coefficient_α_eV_Å": 0.83}, "structure": {"cell": {"a": 4.523, "c": 24.493}, "sites": [["Tl", "3a", 0, 0, 0], ["In", "3a", 0, 0, 0.1501], ["I", "3a", 0, 0, 0.5732], ["Cl", "3a", 0, 0, 0.7432]], "relaxed_in": "r²SCAN+rVV10", "starting_structure": "a calculated one from the Alexandria database"}, "ground_state": {"method": "r²SCAN+rVV10", "program": "dft", "energy_above_hull_meV_per_atom": 86, "magnetic_order": "none"}, "notes_on_the_results": {"notes": ["Without the coupling, neither edge is a threefold level that lies clear of the other bands, so no split-off energy is given.", "Spins at the valence edge: the band's two branches lie within 1 meV of each other. Near Γ they part by 2αk, with a linear coefficient α of 0.09 eV Å across [0 0 1] and next to nothing along it. The spins circle round the point at right angles to k, in Rashba's pattern. Their component along any one axis makes up at most 50% of their squared length, with each direction of k weighted by its splitting squared. Rashba's pattern makes up 100% of the spins' squared length, with the same weights.", "Spins at the conduction edge: the band's two branches lie 168 meV apart. The edge lies 0.104 Å⁻¹ from the zone-boundary point k = (0.5, 0, 0.5), where time reversal makes them meet, and 45 meV lower than the band there. Near that point they part by 2αk, with a linear coefficient α of 0.83 eV Å along [2 1 3], 0.51 along [0 1 0], and next to nothing at right angles to both. The spins circle round the point at right angles to k, in Rashba's pattern. Their component along any one axis makes up at most 73% of their squared length, with each direction of k weighted by its splitting squared. The points that are equivalent to it, or nearly, have other axes, and over them all the share is 37%. Rashba's pattern makes up 93% of the spins' squared length, with the same weights."]}, "run_times": {"this_property": ["r²SCAN single point, 2 runs (4 atoms): 5 s (64 k-points) and 9 s (256 k-points) on 4 vCPUs (Intel Xeon).", "r²SCAN single point with band energies, 2 runs (4 atoms, 64 k-points): 5 s (bands at 9 k-points) and 8 s (bands at 48 k-points) on 4 vCPUs (Intel Xeon).", "r²SCAN+SOC single point with band energies (4 atoms, 64 k-points, with a search for the band edges over many further k-points): 12 s on 16 vCPUs (Intel Xeon).", "Together these used 5.0 vCPU-minutes."]}}